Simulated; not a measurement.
{"formula": "C2H8N10", "space_group": "P2_1/c", "property": "effective masses", "method": {"name": "r²SCAN+rVV10 without spin–orbit coupling or phonons, as the bare bands' conductivity masses, averaged over each edge's carriers at 300 K", "program": "The DFT code and BoltzTraP2 26.3.1"}, "notes": ["A carrier's mass is the harmonic mean over directions.", "The distance to the next band is the least at one k-point, among the states within 0.1 eV of the edge.", "Values are capped at 50 mₑ. A heavier mass is only rough, and the interpolation's noise can make it far too light.", "Coordinates of k are in the reciprocal axes of the conventional cell.", "The remaining notes are on the crystal's structure and ground state.", "In a crystal of molecules, the gap in r²SCAN+rVV10 was typically 35 to 45% narrower than by G₀W₀ in our tests."], "values": {"electron_mass_mₑ": 4.8, "electron_masses_by_direction_mₑ": {"along b": 3.5, "at 3° from a": 3.7, "at 3° from the normal to the ab plane": 16}, "electron_density_of_states_mass_mₑ": 5.5, "effective_density_of_conduction_states_at_300_K_per_cm3": 3.2e+20, "conduction_bottom_at": "zone-boundary point k = (0.5, 0, 0)", "distance_to_the_next_conduction_band_eV": 0.0, "hole_mass_mₑ": 6.8, "hole_masses_by_direction_mₑ": {"along a": 2.3, "normal to the ab plane": "over 50", "along b": "over 50"}, "hole_density_of_states_mass_mₑ": 7.2, "effective_density_of_valence_states_at_300_K_per_cm3": 4.9e+20, "valence_top_at": "Γ", "distance_to_the_next_valence_band_eV": 0.0}, "structure": {"cell": {"a": 3.486, "b": 20.474, "c": 10.051, "beta": 95.55}, "sites": [["C", "4e", 0.1761, 0.0225, 0.306], ["C", "4e", 0.316, 0.1275, 0.3988], ["H", "4e", 0.0541, 0.149, 0.2115], ["H", "4e", -0.0657, 0.567, 0.7596], ["H", "4e", 0.0706, 0.0422, 0.5746], ["H", "4e", 0.2901, 0.2136, 0.2969], ["H", "4e", 0.2775, -0.006, 0.1193], ["H", "4e", 0.4227, 0.0726, 0.1604], ["H", "4e", 0.5595, 0.1262, 0.5894], ["H", "4e", 0.5381, 0.2039, 0.5167], ["N", "4e", 0.0315, 0.5359, 0.8336], ["N", "4e", 0.2303, 0.064, 0.4079], ["N", "4e", 0.2354, 0.1647, 0.2904], ["N", "4e", 0.2636, 0.0333, 0.1805], ["N", "4e", 0.2694, 0.6447, 0.4692], ["N", "4e", 0.3607, 0.6024, 0.5661], ["N", "4e", 0.4825, 0.1552, 0.5099], ["N", "4e", 0.4546, 0.1967, 0.8644], ["N", "4e", 0.3842, 0.7028, 0.5123], ["N", "4e", 0.5321, 0.6346, 0.6689]], "relaxed_in": "r²SCAN+rVV10", "starting_structure": "a measured one from the Crystallography Open Database"}, "ground_state": {"method": "r²SCAN+rVV10", "program": "dft", "energy_above_hull_meV_per_atom": 122, "magnetic_order": "none"}, "notes_on_the_results": {"notes": ["Holes, whose edge lies at Γ: 2.32 mₑ along a, 180 normal to the ab plane and 210 along b, with a harmonic mean of 6.79. Their density-of-states mass, with all bands and valleys, is 7.22 mₑ. At the edge's own wavevector, the next band lies 0.01 eV lower. Among the states within 0.1 eV of the edge, that vertical distance falls to zero."], "on_the_method": {"known_error": "We have no test on crystals of molecules or on bands as narrow as its electrons' and holes', whose masses depend strongly on the functional, and whose real carriers often hop as small polarons."}}, "run_times": {"this_property": ["r²SCAN+rVV10 single point with band energies, 7 runs (80 atoms, 16 k-points): from 5 s (bands at 1 k-point) to 2.8 min (bands at 320 k-points) on 16 vCPUs, summing to 8.5 min.", "BoltzTraP2, band interpolation and Boltzmann transport (80 atoms, 15 bands, 337 irreducible k-points): 11 s on 4 vCPUs (AMD EPYC).", "Together these used 2.3 vCPU-hours."]}}